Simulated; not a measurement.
{"formula": "Y3AuIn2", "space_group": "P4/mmm", "property": "Mössbauer parameters", "of": {"nucleus": "197Au"}, "method": {"name": "r²SCAN", "program": "our DFT code", "known_error": "Those of linear gold(I) were 11 to 38% too small, and those of square-planar gold(III) up to 1.9 mm/s off, most of all where the measured one is near zero."}, "notes": ["Spin–orbit coupling is left out, which can move the gradients at and beside Au and In. In our tests it moved some heavy elements' by next to nothing, and Bi's in Bi₂Se₃ by over half.", "The line was fitted to shifts from −1.47 to +2.45 mm/s, so one outside that range may be further off."], "values": {"sites": {"Au": {"isomer_shift_mm_per_s": null, "quadrupole_splitting_mm_per_s": 0.69, "Vzz_1e21_V_per_m2": 6.47, "asymmetry": 0, "Vzz_axis": "along c"}}}, "structure": {"cell": {"a": 3.585, "c": 11.864}, "sites": [["Y", "1a", 0, 0, 0], ["Y", "2g", 0, 0, 0.3504], ["Au", "1d", 0.5, 0.5, 0.5], ["In", "2h", 0.5, 0.5, 0.1748]], "relaxed_in": "r²SCAN", "starting_structure": "a calculated one from the Alexandria database"}, "ground_state": {"method": "r²SCAN", "program": "our DFT code", "energy_above_hull_meV_per_atom": 29, "magnetic_order": "none"}, "repeats": [{"of": "a Mössbauer calculation", "report": ["Where the record gives no value, any figure that this repeat has for it isn't a value either.", "Mössbauer parameters of ¹⁹⁷Au, by VASP in r²SCAN, for the crystal at rest and without moments. Every atom is held where it was in our DFT code's calculation of the quadrupole splitting.", "Au: quadrupole splitting +0.76 mm/s, from Vzz = +7.15 along c and η = 0.", "The isomer shift isn't repeated, since VASP gives no density at a nucleus.", "Vzz is in 10²¹ V/m², and the splitting is for Q = +547 mb.", "Spin–orbit coupling is left out, which can move the gradients at and beside Au and In.", "The number of sites follows from the structure, which the repeat holds, so it isn't checked.", "In our repeats of about 150 crystals, VASP's gradients of over 10²¹ V/m² at Os to Hg differed in size from those of our DFT code by a median 19%, and were the larger four times in five."]}], "notes_on_the_results": {"notes": ["The parameters are for atoms at rest. Velocities are for the γ ray of 77.3 keV. The splitting has the sign of eQVzz, for the ground level's tabulated quadrupole moment Q of +547 mb (Stone, IAEA, INDC(NDS)-0833, 2021).", "At Au the isomer shift comes out as +6.01 mm/s.", "By Löwdin's projections in our DFT code, Au's d orbitals hold 9.59 electrons, and dxy + dx²−y² − (dxz + dyz)/2 − dz² is −0.01, with z along the axis of Vzz. These counts move charge from anions to cations, so they compare only between sites with like neighbours, and to about 0.03 electron. A positive imbalance makes Vzz more positive, but uneven p orbitals, which aren't counted, often outweigh it.", "The isomer shift is against a source in Pt, from the density at the nucleus by a straight line that is fitted to the measured shifts of 12 sites. It misses those by nearly a fifth of their range, so the shift isn't given as a value."]}, "run_times": {"this_property": ["Our DFT code, r²SCAN single point with electric field gradients (6 atoms, 2,560 k-points): 49 s on 4 vCPUs (Intel Xeon).", "Our DFT code, r²SCAN single point with electric field gradients on a coarser k-mesh as a check (6 atoms, 1,296 k-points): 17 s on 4 vCPUs (Intel Xeon).", "Our DFT code, r²SCAN single point (6 atoms, 588 k-points): 14 s on 4 vCPUs (AMD EPYC).", "Together these used 5.3 vCPU-minutes."]}}